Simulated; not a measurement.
{"formula": "MnO", "space_group": "R-3m", "property": "the electronic and static permittivities, Born charges and optical vibrations at Γ", "method": {"name": "the dielectric response, starting from the crystal as relaxed in LDA", "program": "our DFT code", "run_in": "LDA", "as_run": ["Our DFT code calculated the response to a field and the vibrations at Γ by perturbation theory in LDA, for the relaxed crystal, in its magnetic order."], "by_quantity": ["birefringence: LDA, of the electrons alone, at long wavelengths; in size", "refractive index: LDA, of the electrons alone, at long wavelengths"], "in_general": "Perturbation theory gives the electronic permittivity and, except in most magnets, the Born charges. Where it can't take the ground state's functional, another stands in. Harmonic vibrations give the ions' part. Against measurements, r²SCAN's electronic permittivity was typically 5% off (HSE06's 2%), at worst 31% high or 66% low, and the top frequency 3%. Across 120 crystals, r²SCAN's static permittivity was typically 4% off below 20, and 21% above. Our DFT code gives the electrons' response and force constants. A repeat uses VASP. Our own scripts take slopes where runs give only forces or Berry phases, impose symmetry and sum rules, find the modes, and apply Gonze and Lee's formulas.", "caveats": ["In our tests r²SCAN's ε∞ was 7% above measurement in GaAs, but 29% in Cu₂O, whose band edge has d states."]}, "notes": ["Our DFT code calculated the response to a field and the vibrations at Γ by perturbation theory in LDA, for the relaxed crystal, in its magnetic order."], "caution": "Some of these results are doubtful; see the notes after them.", "structure": {"cell": {"a": 3.109, "c": 7.094}, "sites": [["Mn", "3a", 0, 0, 0], ["O", "3b", 0, 0, 0.5]], "relaxed_in": "LDA", "starting_structure": "a measured one from the Crystallography Open Database"}, "values": {"electronic_permittivity": 11.72, "static_permittivity": null, "refractive_index": 3.423, "birefringence": 0.069, "lowest_optical_vibration_at_Γ_in_cm⁻¹": -174, "highest_vibration_at_Γ_without_the_longitudinal_shift_in_cm⁻¹": 300, "highest_vibration_at_Γ_with_the_longitudinal_shift_in_cm⁻¹": 412}, "notes_on_the_results": {"notes": ["Electronic permittivity ε∞, with the ions held: 11.87 in the plane of a and b and 11.40 along c, with a mean of 11.72. Well below the gap and above the vibrations, the mean gives a refractive index of 3.423, and the birefringence is 0.069, with the lower index for a field along c. In LDA, whose gaps are usually too narrow, the least direct gap is only 0.68 eV, so the index and the figures that follow from it may be too large. In our tests r²SCAN's ε∞ was 7% above measurement in GaAs, but 29% in Cu₂O, whose band edge has d states.", "Born charges in e, as means over directions: Mn +2.84 (principal values +2.13, +3.20 and +3.20), O −2.84 (principal values −3.20, −3.20 and −2.13).", "The static permittivity is too unsure to count as a result. A vibration at Γ is imaginary, at 174i cm⁻¹, so in LDA the crystal would distort, unless zero-point motion or heat holds it. The ions' response holds only at a minimum. Moving the atoms along the vibration at 174i cm⁻¹ would lower the space group to Cm or C2, or further, depending on how its components are combined. From the electrons and the real vibrations alone, the static permittivity would be 11.9 in the plane of a and b and 21.5 along c, with a mean of 15.1.", "Optical vibrations at Γ, without the longitudinal shift, in cm⁻¹: 174i* (×2), 300*. Those marked * are infrared-active. The lowest one's kinetic energy is 77% O and 23% Mn, and the highest one's 77% O and 23% Mn. With the field that a long polar wave brings, the highest frequency in any direction is 412 cm⁻¹."], "on_the_method": {"caveats": ["In LDA, whose gaps are usually too narrow, the least direct gap is only 0.68 eV, so the index and the figures that follow from it may be too large.", "The static permittivity is too unsure to count as a result. A vibration at Γ is imaginary, at 174i cm⁻¹, so in LDA the crystal would distort, unless zero-point motion or heat holds it."]}}, "run_times": {"this_calculation": ["Our DFT code, LDA DFPT Γ-point phonons, permittivity and Born charges with their ground state (4 atoms, 1,323 k-points, 1,936-point k-mesh for the field's response in a reduced basis, spin-polarised): 91 s on 16 vCPUs (Intel Xeon)."]}}